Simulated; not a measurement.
{"formula": "CsSrSbCl6", "space_group": "P312", "property": "spin–orbit splittings at the band edges", "method": {"name": "r²SCAN with spin–orbit coupling", "program": "dft", "known_error": "In our tests on 11 semiconductors with no atom heavier than tellurium, r²SCAN's split-off energies were typically 5% under the measured ones (in Carrier and Wei, arXiv:cond-mat/0403409), while its gaps are usually too narrow, and its spin splittings have had only one test against measurement (Sakano et al., arXiv:1205.3005)."}, "notes": ["The bands, and so the gap, were made self-consistent with spin–orbit coupling, with no atom moved.", "Coordinates of k are in the reciprocal axes of the conventional cell.", "The remaining notes are on the crystal's structure and ground state.", "The gap of a halide in r²SCAN+rVV10 is typically 25 to 35% too narrow, by our tests.", "With spin–orbit coupling a gap in r²SCAN+rVV10 is usually too narrow, so it needn't be nearer the real one than the gap without."], "values": {"r²SCAN_gap_without_the_coupling_eV": 3.84, "r²SCAN_gap_with_the_coupling_eV": 3.55, "valence_top_at": "near k = (0.67, −0.33, 0.25)", "conduction_bottom_at": "near k = (0.33, 0.33, 0.25)", "valence_spin_splitting_meV": 2, "conduction_spin_splitting_meV": 260}, "structure": {"cell": {"a": 7.307, "c": 7.203}, "sites": [["Cs", "1a", 0, 0, 0], ["Sr", "1d", "1/3", "2/3", 0.5], ["Sb", "1f", "2/3", "1/3", 0.5], ["Cl", "6l", 0.3877, 0.0224, 0.716]], "relaxed_in": "r²SCAN+rVV10", "starting_structure": "a calculated one from the Alexandria database"}, "ground_state": {"method": "r²SCAN+rVV10", "program": "dft", "energy_above_hull_meV_per_atom": 89, "magnetic_order": "none"}, "notes_on_the_results": {"notes": ["Without the coupling, neither edge is a threefold level that lies clear of the other bands, so no split-off energy is given.", "Spins at the valence edge: the band's two branches lie 2.1 meV apart. The edge is a valley away from the k-points at which time reversal makes them meet, so it has no linear coefficient.", "Spins at the conduction edge: the band's two branches lie 261 meV apart, with their spins along [0 0 1]. The edge is a valley away from the k-points at which time reversal makes them meet, so it has no linear coefficient. Of such points the band comes nearest to the edge at A, 180 meV higher, near which its branches part by 2αk, with α of 0.15 eV Å in every direction."]}, "run_times": {"this_property": ["r²SCAN single point, 2 runs (9 atoms): 9 s (5×5×5 k-mesh) and 14 s (4×4×4 k-mesh) on 4 vCPUs (Intel Xeon).", "r²SCAN single point with band energies, 3 runs (9 atoms, 4×4×4 k-mesh): from 13 s (bands at 7 k-points) to 19 s (bands at 35 k-points) on 4 vCPUs (Intel Xeon), summing to 50 s.", "r²SCAN+SOC single point with band energies (9 atoms, 4×4×4 k-mesh, with a search for the band edges over many further k-points): 45 s on 16 vCPUs (Intel Xeon).", "Together these used 17 vCPU-minutes."]}}